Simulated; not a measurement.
{"step": "Pt(CH3)2(CO)2* + O* → Pt(CH3)2(CO)* + CO2*", "face": "Pt(111)", "about": "Part of a network of reactions for the thermal atomic layer deposition of Pt on itself. The slab was cut from the crystal at rev-vdW-DF2's lattice (a = 3.954 Å), and is 6.8 Å thick, with its lowest 50% of atoms held. In rev-vdW-DF2's tests of this slab with Cl, CO and an adatom, a finer k-mesh than the energies' moved an energy of adsorption by up to 0.02 eV (1.5%), a wider cell (where the site was the same) by 0.03 eV (1.7%), and more held layers by 0.04 eV (2.7%), where the percentages are of those energies' mean size.", "method": "Plane-wave PAW DFT in our DFT code. rev-vdW-DF2 made the structures and vibrations, from starts that learned potentials proposed, and r²SCAN+rVV10, optB88-vdW and RPBE are single points on those structures. optB88-vdW is close kin to rev-vdW-DF2, so their agreement shows little, and RPBE has no dispersion, so it binds large fragments too weakly. A star marks what is adsorbed. Each fragment is alone in its cell on a clean face, where a film that grows is crowded and rough. Energies are electronic, with no zero-point energy unless they say so. The slab is Pt76, with its lowest 38 atoms held, in a cell of 1.29 nm² by 25 Å, with a dipole correction. Its k-mesh is 2×2 shifted for structures and 3×3 shifted for energies, which are extrapolated from a Gaussian smearing of 0.2 eV. Each energy had a search for lower electronic states. rev-vdW-DF2's also tested for a magnet, and the other methods have spin only where it found one. Wavenumbers are with the slab held still, so by the reduced mass the stretch of a bond to one of its atoms is too low, by up to about half where that atom is much the lighter. Reactants and products are each at their lowest found, and apart, from runs that aren't among those timed here. For a metal complex that any cycle doses, a whole silane, H2, O2, O3 and N2O, that is only among the forms in which it lands from the gas. Atoms count as bonded within 1.22 times the sum of their covalent radii plus 0.1 Å, and hollows of different stacking aren't told apart.", "search": "The learned potential PET-MAD began 18 scans and 40 guesses with the bonds half made, and refined the lowest, which it also tried at 24 other places. Another learned potential climbed from 32 copies of the lowest tops. DFT tried 1 of the lowest paths, and a lower one may exist. Moves between sites and conformers are taken to be faster than the step. One calculator jumped between all these structures, which is the likely cause of any warning on its trajectory's energy.", "known_errors": ["Against 15 barriers of small molecules on Ru, Rh, Ir and NiAl, derived from measurements (three are those of functionals that match molecular beams, one of them RPBE), the mean absolute error was 0.41 eV (46% of the mean size) in rev-vdW-DF2, 0.50 (55%) in r²SCAN+rVV10, 0.35 (39%) in optB88-vdW and 0.16 (18%) in RPBE. On average rev-vdW-DF2 put the 7 from the gas 0.56 eV (77%) too low, the 5 splittings on the surface 0.29 eV (31%) too low and the 3 recombinations 0.28 eV (22%) too high. In rev-vdW-DF2, 29 differences between them of over 0.2 eV (0.87 on average) were 58% off, and 86% had the right sign. So rev-vdW-DF2 missed our pass mark (0.2 eV and 25%, with differences under 50% off and 85% right in sign). RPBE met it. Trends between faces are barely tested. No measured case had a halogen, a precursor or a large ligand, or was on Mo or a silicide.", "In all 26 whole reactions that were checked against tabulated enthalpies (of metal halides, carbonyls and RuO₄), all four methods put the way from the gaseous precursor to the film too far uphill, by a mean 1.6 to 1.9 eV a molecule (47% to 57% of the mean size). Their spread doesn't show this error, and how it's shared among the steps is unknown.", "A random 162 steps were searched again on PET-MAD alone, about three times as hard and from another seed. In rev-vdW-DF2 its top was over 0.1 eV lower (about 14% of a typical barrier) in 24, and that much higher in 11. Only 10 of the lower ones were converged saddles that lead to the products, and those were at most 0.5 eV lower.", "As a test of the program alone, VASP made r²SCAN+rVV10 single points on the same structures for 1099 steps of smaller fragments without spin. Its barriers differed from our DFT code's by a mean 0.004 eV (0.6% of their mean size), and by at most 0.03."], "outcome": "The top is a saddle that was converged on DFT's forces, with a negative curvature along its mode. DFT relaxations from its two sides gave the structures before and after it. Those could stop at 0.05 eV/Å, so either may be a shelf and no true minimum.", "top_above_the_reactants_eV": {"rev-vdW-DF2": 1.04, "r²SCAN+rVV10": 1.04, "optB88-vdW": 1.07, "RPBE": 1.13, "range": "0.09 eV, 8% of their mean size (0.03 eV without RPBE)"}, "reaction_energy_eV": {"rev-vdW-DF2": -0.4, "r²SCAN+rVV10": -0.21, "optB88-vdW": -0.44, "RPBE": -1.04, "range": "0.83 eV, 159% of their mean size (0.23 eV without RPBE)", "signs": "agree"}, "rates": {"about": "By transition-state theory, at kT/h over the highest in free energy of the top and the two sides, with no tunnelling, diffusion or count of equivalent paths. Where two fragments meet, a constant is per site, and is to be multiplied by both coverages. The adsorbate's atoms vibrate harmonically on a rigid slab, with imaginary modes and those under 50 cm⁻¹ raised to that, which understates the entropy of what is loosely bound.", "°C": [200, 300, 400], "forward": {"rev-vdW-DF2_zero_point_change_to_the_top_eV": -0.04, "rev-vdW-DF2_prefactor_over_the_top_at_300_°C_per_s": "7.8e+12", "log10_rate_constant_per_s": {"rev-vdW-DF2": [2.1, 4.1, 5.4], "r²SCAN+rVV10": [2.2, 4.1, 5.4], "optB88-vdW": [1.9, 3.8, 5.2], "RPBE": [1.2, 3.3, 4.7], "range": [1.0, 0.8, 0.7], "range_without_RPBE": [0.3, 0.3, 0.2]}}, "backward": {"rev-vdW-DF2_zero_point_change_to_the_top_eV": -0.05, "rev-vdW-DF2_prefactor_over_the_top_at_300_°C_per_s": "2.2e+10", "log10_rate_constant_per_s": {"rev-vdW-DF2": [-4.5, -1.9, -0.1], "r²SCAN+rVV10": [-2.4, -0.2, 1.4], "optB88-vdW": [-5.2, -2.5, -0.6], "RPBE": [-12.2, -8.3, -5.5], "range": [9.8, 8.1, 6.9], "range_without_RPBE": [2.8, 2.3, 2.0]}}}, "in_rev-vdW-DF2": {"apart": {"Pt(CH3)2(CO)2*": "Pt to 4 Pt; C to 1 Pt (×2)", "O*": "O to 3 Pt", "Pt(CH3)2(CO)*": "Pt to 3 Pt; C to 1 Pt", "CO2*": "no bond to the slab"}, "along_the_path": {"before": {"eV_against_the_top_on_the_structures_mesh": -0.43, "parting_Pt1–C10_Å": 2.19, "forming_C10–O14_Å": 3.16, "bonded": "Pt to 3 Pt; C to 1 Pt (×2); O to 3 Pt"}, "top": {"eV_against_the_top_on_the_structures_mesh": 0.0, "parting_Pt1–C10_Å": 2.88, "forming_C10–O14_Å": 2.01, "bonded": "Pt to 3 Pt; C to 1 Pt (×2); O to 2 Pt"}, "after": {"eV_against_the_top_on_the_structures_mesh": -0.9, "parting_Pt1–C10_Å": 2.98, "forming_C10–O14_Å": 1.29, "bonded": "Pt to 3 Pt; C to 1 Pt (×2); O to 1 Pt"}}, "at_the_top": {"bonds_to_the_slab_Å": {"Pt1–Pt(s)": [2.59, 2.79, 2.94], "C10–Pt(s)": [1.92], "C12–Pt(s)": [1.96], "O14–Pt(s)": [2.02, 2.03]}, "own_bonds_Å": {"Pt1–C2": 2.06, "Pt1–C6": 2.07, "C10–O11": 1.16, "Pt1–C12": 2.08, "C12–O13": 1.17}, "bader_charge_e": -0.53, "bader_charges_e": {"Pt1": 0.31, "C2": -0.13, "C6": -0.09, "C10": 1.09, "O11": -1.09, "C12": 0.93, "O13": -1.06, "O14": -0.69}, "work_function_eV": {"clean": 5.95, "with_it": 5.6}, "d_band_centre_of_the_bonded_atoms_when_clean_eV": -2.18, "largest_move_of_a_slab_atom_Å": 0.33, "wavenumbers_cm-1": "257i 38 49 57 66 91 104 106 120 124 148 170 218 255 283 342 381 397 404 435 446 520 530 542 724 790 802 839 1173 1206 1375 1383 1393 1406 1863 1946 2935 2939 3026 3034 3047 3055", "structure_Å": "Pt1 0.00 0.00 2.23; C2 -1.60 -0.40 3.47; H3 -1.72 -1.48 3.63; H4 -1.40 0.11 4.42; H5 -2.49 0.02 2.99; C6 0.96 -1.46 3.34; H7 1.97 -1.59 2.94; H8 0.39 -2.40 3.26; H9 0.99 -1.11 4.38; C10 -1.25 2.58 1.95; O11 -1.63 2.79 3.02; C12 1.76 1.10 2.13; O13 2.36 1.56 3.02; O14 -0.09 4.14 1.45; Pt(s) -0.73 -0.98 -0.05; Pt(s) -1.17 1.79 0.21; Pt(s) 1.65 0.92 0.18; Pt(s) -1.33 4.92 0.04; Pt(s) 1.33 3.77 0.06"}}, "run_times": ["a search for a fragment's poses with the learned potential PET-MAD (89 atoms): 1,714 s on 16 vCPUs (AMD EPYC).", "a search for a step's saddles with the learned potential PET-MAD (90 atoms): 2,939 s on 16 vCPUs (Intel Xeon).", "rev-vdW-DF2 search for a saddle and its ends in our DFT code, with the learned potential PET-MAD choosing the steps (90 atoms): 2,416 s on 16 vCPUs (Intel Xeon).", "rev-vdW-DF2 relaxation of a slab in our DFT code (76 atoms): 85 s on 16 vCPUs (Intel Xeon).", "rev-vdW-DF2 single point on a slab in our DFT code, with a search for lower electronic states, 3 runs (76 to 90 atoms): 26 to 675 s each on 16 vCPUs (AMD EPYC).", "r²SCAN+rVV10 single point on a slab in our DFT code, with a search for lower electronic states, 2 runs (76 to 90 atoms): 201 to 380 s each on 16 vCPUs (AMD EPYC, Intel Xeon).", "optB88-vdW single point on a slab in our DFT code, with a search for lower electronic states, 2 runs (76 to 90 atoms): 106 to 345 s each on 16 vCPUs (AMD EPYC, Intel Xeon).", "RPBE single point on a slab in our DFT code, with a search for lower electronic states, 2 runs (76 to 90 atoms): 70 to 88 s each on 16 vCPUs (AMD EPYC, Intel Xeon).", "searches for saddles and their ends with a learned potential, and not DFT (90 atoms): 8 s on one shared H100.", "rev-vdW-DF2 force constants of an adsorbate by finite differences in our DFT code, 3 runs (90 atoms): 572 to 1,344 s each on 16 vCPUs (AMD EPYC, Intel Xeon)."]}